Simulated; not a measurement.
{"formula": "Na2U(PO4)2", "space_group": "P-3", "property": "refractive index and optical absorption", "method": {"name": "r²SCAN+U by independent particles, moved to HSE06's gap, without excitons, local fields, phonons or spin–orbit coupling", "program": "dft", "known_error": "We have no test on magnets, and in our tests on 54 other crystals with direct gaps over 1.2 eV, it missed the refractive index measured below the gap by 3% on average."}, "notes": ["In a magnet one shift for all transitions is crude, and those within an ion's own shell, which colour many such crystals, are missing. With uranium, spin–orbit coupling could lower the edge by anything from almost nothing to about 1.2 eV, and no value from this spectrum is corrected for that. If p, d or f levels of uranium form a band edge, spin–orbit coupling mixes them, which can brighten a weak or forbidden transition, though not one that parity forbids, and can shrink the spread between polarisations. r²SCAN+U misplaces the f levels of uranium, so the transitions from or to them are unreliable.", "Spin–orbit coupling, which is left out, splits a partly filled f shell, and may change the gap and this spectrum markedly.", "The onsets share the error of HSE06's gap. We have no test on such magnets, and in our tests on four magnetic dioxides of actinides HSE06 missed the measured gap by 0.3 eV on average.", "The remaining notes are on the crystal's structure and ground state.", "The ground state's moments on uranium are the spins alone, without the orbital moments that spin–orbit coupling brings. The real moments on uranium, and their order, may be quite different, or they may vanish.", "In our tests on UO₂, CeO₂ and CeF₃, the gap in r²SCAN+U was about 1 to 3 eV too narrow (against the measured gaps in Chen and Kaltsoyannis, J. Phys. Chem. C 126, 11426, 2022; Lukens et al., Chemical Science, 2023; and Itoh et al., Journal of Luminescence, 2009).", "With spin–orbit coupling a gap in r²SCAN+U is usually too narrow, so it needn't be nearer the real one than the gap without.", "r²SCAN+U can choose the wrong magnetic order, or give one to a crystal that really has none."], "caution": "Some of these results are doubtful; see the notes after them.", "values": {"refractive_index_at_long_wavelengths": 1.61, "electronic_permittivity": 2.6, "refractive_index_at_589_nm": 1.63, "refractive_index_at_589_nm_by_polarisation": {"across c": 1.62, "along c": 1.64}, "birefringence_at_long_wavelengths": 0.015, "birefringence_at_589_nm": 0.016, "abbe_number": 50, "onset_of_direct_absorption_at_1_per_μm_eV": 5.35, "onset_above_band_gap_eV": 1.77, "onset_of_direct_absorption_at_10_per_μm_eV": 6.12, "direct_absorption_at_589_nm_per_μm": 0, "efficiency_of_an_ideal_solar_cell_0.5_μm_thick_by_direct_absorption_percent": 0.1}, "structure": {"cell": {"a": 5.055, "c": 8.717}, "sites": [["Na", "2d", "1/3", "2/3", 0.3506], ["U", "1a", 0, 0, 0], ["P", "2d", "1/3", "2/3", 0.7755], ["O", "2d", "1/3", "2/3", 0.6038], ["O", "6g", 0.0488, 0.3771, 0.84]], "relaxed_in": "r²SCAN+U (U = 1 eV on uranium)", "starting_structure": "a calculated one, made by putting other elements into a structure from the Materials Project or the Crystallography Open Database and relaxing it with the learned potential PET-OMat"}, "ground_state": {"method": "r²SCAN+U", "program": "dft", "energy_above_hull_meV_per_atom": 9, "magnetic_order": "ferromagnetic", "kind_of_order_is_decided_in_this_method": false}, "notes_on_the_results": {"notes": ["Every transition is moved up by 1.44 eV, which makes the least direct gap 3.60 eV, as in HSE06. That is also its band gap, to within 0.02 eV.", "The transition across r²SCAN+U's least direct gap, at L, is forbidden or nearly so: its Kane energy 2|p|²/m is under 0.01 eV. No transition at that point up to 3.0 eV higher has a mean Kane energy of 1 eV.", "Direct absorption that is under 1 per μm, but can still matter in a thick piece, begins at the least direct gap of 3.60 eV.", "Some polarisation reaches 1 per μm at 4.13 eV, but from 4.18 to 5.34 eV none does, and only at 5.38 eV do they all. By axis, it is first reached at 4.13 eV across c and 5.38 eV along c. In between, the strongest absorption falls back to 0.00 per μm, at 4.41 eV.", "Up to 11 eV, the mean ε₂, smoothed by 0.1 eV, has peaks of 1.7 at 6.7 eV and 1.6 at 9.4 eV.", "A weaker band lies below the main absorption, and the onset at 1 per μm may be either's.", "The remaining notes are on the crystal's structure and ground state.", "The magnetic order is undecided, since the lowest states are too close to rank with confidence."]}, "run_times": {"this_property": ["HSE06 single point with band energies, 2 runs (13 atoms, 48 k-points, bands at 3 k-points, spin-polarised): 92 s each on 16 vCPUs.", "PBEsol+U single point, 2 runs (13 atoms, 18 k-points, spin-polarised): 7 to 8 s each on 4 vCPUs (Intel Xeon).", "PBEsol+U search for the lowest filling of the orbitals (13 atoms, 18 k-points, spin-polarised, light settings): 30 s on 4 vCPUs (Intel Xeon).", "r²SCAN+U single point with independent-particle optics, 2 runs (13 atoms, 288 k-points, spin-polarised): 23 s (1 k-point for the optics, 32 empty bands) and 3.8 min (53 empty bands, k·p interpolation between the k-points) on 16 vCPUs.", "Together these used 2.0 vCPU-hours."]}}